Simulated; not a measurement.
{"formula": "Ba3BiO3Cl3", "space_group": "Pnma", "property": "spin–orbit splittings at the band edges", "method": {"name": "r²SCAN with spin–orbit coupling", "program": "dft", "known_error": "In our tests on 11 semiconductors with no atom heavier than tellurium, r²SCAN's split-off energies were typically 5% under the measured ones (in Carrier and Wei, arXiv:cond-mat/0403409), while its gaps are usually too narrow, and its spin splittings have had only one test against measurement (Sakano et al., arXiv:1205.3005)."}, "notes": ["The bands, and so the gap, were made self-consistent with spin–orbit coupling, with no atom moved.", "The crystal has an inversion, which with time reversal keeps every level twofold, so no band's spins are split.", "Coordinates of k are in the reciprocal axes of the conventional cell.", "The remaining notes are on the crystal's structure and ground state.", "Without spin–orbit coupling, a wide gap in r²SCAN+rVV10 of an oxide of Bi is typically within about 10% of the measured edge of absorption.", "With spin–orbit coupling a gap in r²SCAN+rVV10 is usually too narrow, so it needn't be nearer the real one than the gap without."], "caution": "The crystal's structure or ground state is in some doubt; see the notes after the results.", "values": {"r²SCAN_gap_without_the_coupling_eV": 4.35, "r²SCAN_gap_with_the_coupling_eV": 4.19, "valence_top_at": "near k = (0.38, 0, 0)", "conduction_bottom_at": "Γ", "valence_spin_splitting_meV": 0, "valence_spin_splitting_coefficient_α_eV_Å": 0, "conduction_spin_splitting_meV": 0, "conduction_spin_splitting_coefficient_α_eV_Å": 0}, "structure": {"cell": {"a": 7.008, "b": 12.008, "c": 11.963}, "sites": [["Ba", "4c", 0.1479, 0.25, 0.0244], ["Ba", "8d", 0.1714, 0.0685, 0.3884], ["Bi", "4c", 0.0962, 0.25, 0.6309], ["O", "4c", 0.2839, 0.25, 0.4985], ["O", "8d", 0.0712, 0.6277, 0.4444], ["Cl", "4c", 0.4143, 0.25, 0.234], ["Cl", "8d", 0.1135, 0.5061, 0.135]], "relaxed_in": "r²SCAN+rVV10", "starting_structure": "a measured one from the Crystallography Open Database"}, "ground_state": {"method": "r²SCAN+rVV10", "program": "dft", "energy_above_hull_meV_per_atom": 0, "magnetic_order": "none"}, "notes_on_the_results": {"notes": ["Without the coupling, neither edge is a threefold level that lies clear of the other bands, so no split-off energy is given.", "The remaining notes are on the crystal's structure and ground state.", "The ground state's band edges weren't searched for again with spin–orbit coupling, so its gap with that may be too wide."]}, "run_times": {"this_property": ["r²SCAN single point (40 atoms, 12 k-points): 23 s on 4 vCPUs (AMD EPYC).", "r²SCAN single point (40 atoms, 54 k-points): 20 s on 16 vCPUs (AMD EPYC).", "r²SCAN single point with band energies, 2 runs (40 atoms, 12 k-points): 27 s (bands at 16 k-points) and 56 s (bands at 47 k-points) on 16 vCPUs (AMD EPYC).", "r²SCAN+SOC single point with band energies (40 atoms, 12 k-points, with a search for the band edges over many further k-points): 84 s on 16 vCPUs (AMD EPYC).", "Together these used 51 vCPU-minutes."]}}